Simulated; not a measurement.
{"formula": "PaH2Cl2", "space_group": "R-3m", "property": "magnetic ordering temperature, exchange couplings and magnons", "method": {"name": "r²SCAN linear response, with a classical Monte Carlo", "program": "The DFT code and UppASD 6.0.2", "known_error": "Our tests had too few crystals with such spins to give its error, but a weak ferromagnet's temperature can be over ten times too high."}, "notes": ["These values belong to the calculated collinear order, which may well not be the real one, and another order would have others.", "The spins are turned slightly, with all the electrons free to relax, and the energy is mapped on E = −Σ J e·e over pairs of unit vectors, so a positive J favours parallel spins.", "The response is on a k-mesh of 1,323 points, with 62 empty bands and a smearing of 0.1 eV.", "The Curie–Weiss temperature is much rougher than an ordering temperature, and can have the wrong sign where couplings compete.", "The remaining notes are on the crystal's structure and ground state.", "Few compounds of Pa have been made, so a missing competing phase is likelier than usual.", "A partly filled 5f shell has several states in r²SCAN, and a calculation can end in one that is up to 0.1 eV per atom above the lowest, with another gap and another ranking of the magnetic orders. In our tests, r²SCAN's volumes for metals with moments on uranium, plutonium or americium ran from 6% too small to 15% too large.", "The ground state's moments on protactinium are the spins alone, without the orbital moments that spin–orbit coupling brings. The real moments on protactinium, and their order, may be quite different, and in many such metals they vanish.", "DFT can miss strong correlation in the 5f bands of protactinium, so the real states at the Fermi level may be quite different.", "Without a U, r²SCAN+rVV10 can turn an insulating oxide or halide with moments into a metal.", "r²SCAN+rVV10 can give a metal moments that are too large, or that the real one lacks, and can choose the wrong order."], "caution": "Some of these results are doubtful; see the notes after them.", "values": {"curie_temperature_K": null}, "structure": {"cell": {"a": 3.686, "c": 21.009}, "sites": [["Pa", "3a", 0, 0, 0], ["H", "6c", 0, 0, 0.3545], ["Cl", "6c", 0, 0, 0.2373]], "relaxed_in": "r²SCAN+rVV10", "starting_structure": "a calculated one from the Alexandria database"}, "ground_state": {"method": "r²SCAN+rVV10", "program": "dft", "energy_above_hull_meV_per_atom": 0, "magnetic_order": "ferromagnetic", "kind_of_order_is_decided_in_this_method": false}, "notes_on_the_results": {"notes": ["Because of the f moments of Pa, none of the figures below is given as a value.", "An oxide or a halide without a gap is often a false metal, whose couplings can be far from the real crystal's.", "In this calculation it is a metal. Its spins are Pa 1.00 μB, with what they induce around them. Spin–orbit coupling is left out, and the functional describes the f moments of Pa badly, so what follows may be far from the truth.", "The chief couplings in meV, each with the first atom's number of such neighbours: Pa–Pa +9.2 (6 at 3.69 Å), +0.5 (6 at 6.38 Å), −0.10 (6 at 7.37 Å).", "All of one atom's couplings add up to: Pa +58.3 meV. The model fades them out between 7 and 14 Å, and each sum is of the faded ones, though the chief couplings are given whole.", "In the model this order is stable against every small turn, so no spiral, canting or other order lies lower.", "In a classical Monte Carlo (UppASD) it orders at 114 K, against 225 K in mean field. In one direction its order has next to no stiffness, since its layers or chains are hardly coupled or since couplings cancel, and a lone layer or chain of such spins never quite orders. So the Monte Carlo's figure is only an estimate: the temperature at which the order spreads across the finite sample that was simulated, or across one of its layers. Whether and where the real crystal orders would depend on its anisotropy and on quantum fluctuations, which are left out. The Curie–Weiss temperature is +225 K.", "Magnons, by UppASD's linear spin-wave theory without anisotropy: their band is 166 meV wide, and the stiffness D of ħω = Dq² is 93 meV Å², the geometric mean of three principal values that run from 4.1 to 440. That is an exchange stiffness A of 0.45 pJ/m. The higher magnons would be broadened by the electrons' spin flips. The model holds these small moments at a fixed size, so its magnons may be far off.", "The remaining notes are on the crystal's structure and ground state.", "The magnetic order is undecided, since the lowest states are too close to rank with confidence.", "Spin–orbit coupling takes the ground state's density of states at the Fermi level from 0.10 to 0.13 per eV per atom."]}, "run_times": {"this_property": ["r²SCAN single point (5 atoms, 242 k-points, spin-polarised, light settings): 10 s on 4 vCPUs (Intel Xeon).", "r²SCAN single point with exchange couplings (5 atoms, 1,323 k-points, spin-polarised): 3.2 min on 16 vCPUs (Intel Xeon).", "UppASD, classical Heisenberg Monte Carlo temperature scan with the model's ground state and spin waves (1 spin and 69 couplings per cell, supercells of some thousands of spins): 19 s on 16 vCPUs (Intel Xeon).", "Together these used 57 vCPU-minutes."]}}